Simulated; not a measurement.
{"formula": "InSnF3", "space_group": "Cm", "property": "Seebeck coefficient against doping and temperature", "of": {"carriers": "holes"}, "method": {"name": "Boltzmann equation at a constant relaxation time, on HSE06's bands with spin–orbit coupling, as our own script fitted them to its levels and r²SCAN's", "program": "The DFT code and BoltzTraP2 26.3.1", "known_error": "In our only tests with gaps over 1 eV in r²SCAN, on three oxides and TiCoSb, whose gaps reach 2.2 eV, it fell short of all 14 measured coefficients, typically by a third."}, "notes": ["BoltzTraP2 interpolated the bands from 758 k-points that symmetry leaves distinct, and misses further points near the edges by about 1 meV.", "Each mass is that of one parabolic band with as many holes and the same conductivity or Seebeck coefficient.", "The values without an axis are for grains of all orientations side by side. In so low a symmetry the axes are the conductivity's principal ones, which are found anew at each doping and temperature.", "While one sign of carrier conducts, the coefficient depends on how the relaxation time changes with energy, and not on its length. The second set of values has scattering in proportion to the density of states, which in doped crystals missed measurements by more, nearly always falling short, and sometimes had the wrong sign.", "The highest power factor is sought among the dopings of 10¹⁷ to 10²¹ per cm³ that give the coefficient the carriers' own sign, and leave the Fermi level within 0.5 eV of the gap.", "Doping only moves the Fermi level in the static crystal's bands, which is crude at 10²¹ per cm³. Phonon drag and polarons are left out, and whether the crystal can be so doped or so heated isn't calculated.", "The remaining notes are on the crystal's structure and ground state.", "The gap of a halide in r²SCAN+rVV10 is typically 25 to 35% too narrow, by our tests."], "values": {"net_doping_per_cm3": [1e+18, 1e+19, 1e+20, 1e+21], "seebeck_coefficient_microvolt_per_K": {"300 K": [474, 279, 109, 28], "600 K": [565, 368, 181, 57], "900 K": [620, 422, 231, 84]}, "seebeck_coefficient_with_scattering_by_density_of_states_microvolt_per_K": {"300 K": [424, 232, 76, 11], "600 K": [514, 317, 136, 23], "900 K": [565, 368, 178, 38]}, "seebeck_coefficient_by_axis_microvolt_per_K": {"best conducting": {"300 K": [472, 277, 107, 29], "600 K": [560, 363, 177, 59], "900 K": [614, 416, 225, 86]}, "second": {"300 K": [475, 280, 111, 26], "600 K": [568, 371, 184, 51], "900 K": [623, 426, 234, 75]}, "third": {"300 K": [478, 283, 114, 34], "600 K": [573, 376, 190, 69], "900 K": [634, 436, 245, 104]}}, "conductivity_over_relaxation_time_1e18_per_ohm_m_s": {"300 K": [0.041, 0.4, 3.9, 32], "600 K": [0.039, 0.39, 3.8, 32], "900 K": [0.037, 0.37, 3.6, 31]}, "conductivity_over_relaxation_time_by_axis_1e18_per_ohm_m_s": {"best conducting": {"300 K": [0.061, 0.6, 5.7, 44], "600 K": [0.056, 0.56, 5.4, 44], "900 K": [0.052, 0.52, 5.1, 43]}, "second": {"300 K": [0.05, 0.5, 4.9, 41], "600 K": [0.049, 0.49, 4.8, 41], "900 K": [0.047, 0.47, 4.7, 39]}, "third": {"300 K": [0.011, 0.11, 1.1, 11], "600 K": [0.011, 0.11, 1.1, 11], "900 K": [0.011, 0.11, 1.1, 11]}}, "fermi_level_below_the_valence_band_top_eV": {"300 K": [-0.08, -0.01, 0.08, 0.37], "600 K": [-0.21, -0.09, 0.06, 0.37], "900 K": [-0.37, -0.19, 0.01, 0.35]}, "conductivity_mass_in_electron_masses": {"300 K": [0.69, 0.7, 0.72, 0.88], "600 K": [0.73, 0.73, 0.75, 0.89], "900 K": [0.76, 0.77, 0.78, 0.91]}, "seebeck_mass_in_electron_masses": {"300 K": [0.86, 0.86, 0.86, 0.94], "600 K": [0.87, 0.87, 0.88, 0.96], "900 K": [0.89, 0.89, 0.9, 0.98]}, "highest_power_factor_over_relaxation_time_1e10_W_per_m_K2_s": {"300 K": 4.8, "600 K": 13, "900 K": 24}, "doping_at_that_power_factor_per_cm3": {"300 K": 7e+19, "600 K": 2e+20, "900 K": 4e+20}, "seebeck_coefficient_at_that_power_factor_microvolt_per_K": {"300 K": 136, "600 K": 136, "900 K": 134}, "gap_of_these_bands_eV": 2.44}, "structure": {"cell": {"a": 8.89, "b": 4.154, "c": 6.189, "beta": 122.66}, "sites": [["In", "2a", 0, 0, 0], ["Sn", "2a", 0.4859, 0, 0.4767], ["F", "2a", 0.0701, 0, 0.64], ["F", "2a", 0.5484, 0, 0.8588], ["F", "2a", 0.7519, 0, 0.5947]], "relaxed_in": "r²SCAN+rVV10", "starting_structure": "a calculated one, made by putting other elements into a structure from the Materials Project or the Crystallography Open Database and relaxing it with the learned potential PET-OMat"}, "ground_state": {"method": "r²SCAN+rVV10", "program": "dft", "energy_above_hull_meV_per_atom": 97, "magnetic_order": "none"}, "notes_on_the_results": {"notes": ["The bands are r²SCAN's, corrected by a fit to HSE06's own levels at 79 k-points. Near the edges the fit misses a point that is left out of it by about 1 meV, on average.", "The bands have a gap of 2.44 eV, against a gap of 2.03 eV in r²SCAN with spin–orbit coupling.", "Within 0.3 eV of their top, the valence bands have maxima at Γ (one valley).", "The remaining notes are on the crystal's structure and ground state.", "The crystal's relaxation began in space group P1 with 5 atoms in the primitive cell, and ended within 0.03 Å of the higher symmetry of space group Cm."]}, "run_times": {"this_property": ["r²SCAN single point, 2 runs (5 atoms): 6 s (90 k-points) and 20 s (432 k-points) on 4 vCPUs (AMD EPYC).", "r²SCAN single point with band energies, 4 runs (5 atoms, 90 k-points): from 7 s (bands at 45 k-points) to 19 s (bands at 365 k-points) on 4 vCPUs (AMD EPYC), summing to 43 s.", "r²SCAN+SOC single point with band energies, 7 runs (5 atoms, 90 k-points): from 9 s (bands at 31 k-points) to 17 s (bands at 218 k-points) on 16 vCPUs, summing to 85 s.", "Gaussian-process model of a hybrid's correction to the bands, 3 runs: 2 to 3 s each on 4 vCPUs (AMD EPYC), summing to 7 s.", "HSE06+SOC single point with band energies, 2 runs (5 atoms, 60 k-points, light settings): 41 s (bands at 28 k-points) and 57 s (bands at 20 k-points) on 16 vCPUs (AMD EPYC).", "BoltzTraP2, band interpolation and Boltzmann transport (5 atoms, 6 bands, 758 irreducible k-points): 20 s on 4 vCPUs (AMD EPYC).", "BoltzTraP2, band interpolation and search for valleys (5 atoms, 6 bands, 758 irreducible k-points): 17 s on 4 vCPUs (AMD EPYC).", "Together these used 56 vCPU-minutes."]}}